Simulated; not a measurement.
{"formula": "SnO", "space_group": "Pbcm", "property": "large polarons", "method": {"name": "r²SCAN+rVV10, by Fröhlich's model and Feynman's solution of it, from the band masses, the Born charges and the vibrations at Γ, with the response to a field in r²SCAN", "program": "dft", "known_error": "In our tests on six simple semiconductors and halides, the electrons' coupling lay within 20% of the value that follows from measurements in five (listed by Devreese, arXiv:cond-mat/0004497) and was half of it in CuCl (whose measured phonon we took from memory), and holes, edges of d or f bands and compounds of Pb, Bi or Po weren't tested."}, "notes": ["Spin–orbit coupling is left out. Where an edge is made of the levels of Sn, other than s levels, it can change that carrier's mass severalfold, and the other values change with the mass.", "Masses are in electron masses, at the polar phonons' energy from each band edge, and α is the Fröhlich coupling. The model leaves out short-range forces, which can trap a carrier whatever its α.", "Here k is in the reciprocal vectors of the cell that is given.", "The remaining notes are on the crystal's structure and ground state.", "The gap in r²SCAN+rVV10 is typically 20 to 30% too narrow, by our tests."], "caution": "Some of these results are doubtful; see the notes after them.", "values": {"electron_frohlich_coupling": null, "electron_polaron_binding_meV": null, "electron_polaron_mass_m_e": null, "hole_frohlich_coupling": null, "hole_polaron_binding_meV": null, "hole_polaron_mass_m_e": null, "mean_longitudinal_polar_phonon_meV": null}, "structure": {"cell": {"a": 5.86, "b": 5.486, "c": 4.41}, "sites": [["Sn", "4d", 0.2262, 0.0174, 0.25], ["O", "4d", 0.1175, 0.3929, 0.25]], "relaxed_in": "r²SCAN+rVV10", "starting_structure": "a calculated one from the Open Quantum Materials Database"}, "ground_state": {"method": "r²SCAN+rVV10", "program": "dft", "energy_above_hull_meV_per_atom": 90, "magnetic_order": "none"}, "notes_on_the_results": {"notes": ["A vibration at Γ is imaginary, at 85i cm⁻¹, so the crystal would distort. That vibration's kinetic energy is 88% O and 12% Sn.", "ε∞ is 6.81. What follows is for the undistorted crystal, and leaves out any vibration that stays imaginary with the long wave's own field. By the others, 1/ε∞ − 1/ε₀, as a mean over directions, is 0.177, which is over 1/ε∞, as it can be only in an unstable crystal. The longitudinal polar modes that screen most lie between 3 and 68 meV. One mean stands for them only roughly. Of all this, only ε∞ counts as a value.", "Electrons, at a point near k = (0.5, 0.43, 0.36): the conductivity mass is 0.37, and α uses ⟨√m⟩² = 0.38. Summed over the polar modes, α is 3.40, and with a mean phonon of 20 meV the length √(ħ/2mω) is 22.5 Å. The polaron is bound by 71.0 meV, and its mass is 0.74. Another valley at a point near k = (0.26, 0, 0), 0.09 eV further from the gap, is left out. None of these numbers for the electrons counts as a value, since the crystal would distort.", "Holes, at a point near k = (0.07, 0.3, 0): the conductivity mass is 1.8, and α uses ⟨√m⟩² = 2.0. Summed over the polar modes, α is 7.93, and with a mean phonon of 20 meV the length √(ħ/2mω) is 9.7 Å. The polaron is bound by 189 meV, and its mass is 87. By direction and band, the masses run from about 1.4 to 5.9 or more, so one mass stands for them only roughly. The polaron's binding and mass are unsure, since so strongly coupled a carrier may well trap itself and hop, which a large polaron's model doesn't describe. At 0.43 Å⁻¹ from this edge the band is still within 0.04 eV of it, where even the heaviest fitted mass would put it 0.12 eV away. So the band is flatter along that way than the model takes it to be, or has another valley there, and these carriers' values are rough. None of these numbers for the holes counts as a value, since the crystal would distort.", "The remaining notes are on the crystal's structure and ground state.", "Another structure of this formula, a measured one (COD 1100021) in space group P4/nmm, lies 51 meV per atom below the crystal."]}, "run_times": {"this_property": ["r²SCAN+rVV10 finite-difference Γ-point phonons with their ground state (8 atoms, 120 k-points): 49 s on 16 vCPUs (Intel Xeon).", "r²SCAN DFPT permittivity and Born charges with their ground state (8 atoms, 120 k-points, further k-points of its own for the field's response): 14 s on 16 vCPUs (Intel Xeon).", "r²SCAN+rVV10 single point with band energies, 2 runs (8 atoms, 72 k-points): 6 s (bands at 204 k-points) and 8 s (bands at 197 k-points) on 16 vCPUs (Intel Xeon).", "r²SCAN+rVV10 single point with band energies, 4 runs (8 atoms, 72 k-points): from 6 s (bands at 1 k-point) to 8 s (bands at 7 k-points) on 4 vCPUs (Intel Xeon), summing to 28 s.", "Together these used 22 vCPU-minutes."]}}